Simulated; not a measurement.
{"formula": "MgTi3Zn4", "space_group": "Pmmm", "property": "magnetic moments under pressure", "method": {"name": "r²SCAN, from cells of slightly less and more volume with the shape and atoms relaxed, at 0 K", "program": "dft", "known_error": "In our tests of r²SCAN on three strongly magnetic metals, the net moment's fall with pressure was within 12% of the measured one in two of them, but three times too small in YFe₂, and in 29 crystals whose d ln m/d ln V was 1 or more, another meta-GGA found no magnetic order in half, and typically differed by a factor of two in the rest."}, "notes": ["The remaining notes are on the crystal's structure and ground state.", "r²SCAN can give a metal moments that are too large, or that the real one lacks, and can choose the wrong order."], "structure": {"cell": {"a": 3.266, "b": 4.37, "c": 8.774}, "sites": [["Mg", "1a", 0, 0, 0], ["Ti", "1c", 0, 0, 0.5], ["Ti", "2r", 0, 0.5, 0.2533], ["Zn", "1f", 0.5, 0.5, 0], ["Zn", "1h", 0.5, 0.5, 0.5], ["Zn", "2s", 0.5, 0, 0.2537]], "relaxed_in": "r²SCAN", "starting_structure": "a calculated one from the Alexandria database"}, "values": {"log_moment_slope_with_log_volume": 2.24, "hydrostatic_bulk_modulus_GPa": 102}, "ground_state": {"method": "r²SCAN", "program": "dft", "energy_above_hull_meV_per_atom": 53, "magnetic_order": "antiferromagnetic"}, "notes_on_the_results": {"notes": ["With 2% less and more volume (steps of 0.02 in ln V), and the shape and atoms relaxed, in the same magnetic order, the pressure changes by +2.13 and −1.95 GPa, which is a bulk modulus of 102 GPa. Each 1% of volume changes a by 0.30%, b by 0.35% and c by 0.35%.", "The integral of the spin density's size, which is 0.25 μB per atom, changes by −4.43% when squeezed and by +4.51% when stretched, so d ln m/d ln V is 2.24."]}, "run_times": {"this_property": ["r²SCAN relaxation in a fixed cell, 6 runs (16 atoms, 352 k-points, spin-polarised): from 34 s (1 step) to 1.7 min (3 steps) on 16 vCPUs (AMD EPYC), summing to 6.6 min."]}}